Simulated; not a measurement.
{"formula": "MgAg7Zn5", "space_group": "Imm2", "property": "optical response and colour of a metal", "method": {"name": "r²SCAN", "program": "dft", "known_error": "In our tests on 21 metals, its reflectance near 633 nm missed the measured one by 4 percentage points in the median, but by 19 to 28 in copper, TiN and AuAl₂, and in an earlier test by 38 in VN."}, "notes": ["The spectrum is that of independent particles, without local fields or spin–orbit coupling. The free electrons' damping isn't calculated, but taken as 0.1 eV. The transitions between bands are smeared by 0.1 eV, and their lifetimes, which would smooth peaks and dips, are left out.", "A reflectance is a flat surface's at normal incidence, and the colour is that of its mirror reflection in daylight. They and ε are means over polarisations. The film is free-standing and has that mean ε, and the sunlight is AM1.5G. The sphere is far smaller than the wavelength, and a value for a range is a mean over photon energy.", "r²SCAN puts the filled d bands of Ag too high, so any transitions from them begin too low, in a true metal by some tenths of an eV.", "The lowest plasmon is taken as the first energy at which ε₁ rises through zero with an ε₂ under 2, or under 5 if that zero is sharp. The strongest peak of energy loss can lie far higher. Over 8 eV ε₁ often grazes zero, so the plasmon can be many eV wide, and another zero could have counted. Its energy hasn't been tested against measurement."], "values": {"unscreened_plasma_energy_of_free_electrons_eV": 6.75, "least_unscreened_plasma_energy_over_polarisations_eV": 6.38, "polarisation_of_plasmon_and_onset": "along a", "lowest_plasmon_eV": 8.16, "interband_onset_eV": null, "reflectance_percent": {"450 nm": 78, "550 nm": 77, "633 nm": 78, "650 nm": 77}, "permittivity_at_633_nm": {"ε1": -22, "ε2": 21}, "interband_ε2": {"0.5 eV": 91, "0.75 eV": 36, "1 eV": 29, "1.25 eV": 26, "1.5 eV": 24, "2 eV": 20, "3 eV": 5.8, "5 eV": 3.0}, "plasmonic_quality_−ε1/ε2_at_633_nm": 1.0, "colour_CIELAB": {"L*": 91, "a*": 0, "b*": 0, "C*": 0}, "sunlight_absorbed_by_an_opaque_piece_percent": 21, "daylight_through_a_10_nm_film_percent": 21, "width_of_hyperbolic_range_eV": 0.0, "absorption_of_a_small_sphere_in_water_um2_per_um3": {"400 to 700 nm": 12, "700 to 1350 nm": 3.2}, "mean_interband_ε2_from_800_to_2500_nm": 35}, "structure": {"cell": {"a": 5.092, "b": 9.129, "c": 9.266}, "sites": [["Mg", "2a", 0, 0, 0], ["Ag", "2a", 0, 0, 0.3485], ["Ag", "2a", 0, 0, 0.6501], ["Ag", "2b", 0, 0.5, 0.7145], ["Ag", "4d", 0, 0.3019, 0.4884], ["Ag", "4d", 0, 0.3454, 0.9937], ["Zn", "2b", 0, 0.5, 0.2685], ["Zn", "8e", 0.2497, 0.252, 0.2413]], "relaxed_in": "r²SCAN", "starting_structure": "a calculated one from the Alexandria database"}, "ground_state": {"method": "r²SCAN", "program": "dft", "energy_above_hull_meV_per_atom": 27, "magnetic_order": "none"}, "notes_on_the_results": {"notes": ["The free electrons' plasma energy is 6.75 eV (7.2 along a, 6.7 along b and 6.4 along c). The plasmon is given for light polarised along a, where the crystal conducts best. With the transitions between bands, the lowest plasmon lies at 8.16 eV, where that polarisation's ε₁ rises through zero and ε₂, with the free electrons' part, is 1.7.", "Up to 8 eV, the mean ε₂ of the transitions between bands has a local peak of 3.5 at 4.6 eV. For light polarised along a, the ε₂ of the transitions between bands is already over 1 at 0.3 eV, the lowest energy that is looked at, so no onset is given. A clear window, in which it stays under 1 just above the plasmon, is looked for only where the plasmon lies under 5 eV.", "At 633 nm, depending on the polarisation, it reflects 81% along a, 78% along b and 74% along c, a contrast of 7 points.", "Between 0.5 and 5 eV, a small sphere of it in water absorbs with its most prominent peak at 4.11 eV, where its cross-section for each volume is 152 μm² per μm³ and ε is −3.7 + 2.8i for the polarisation that absorbs most. The sphere's plasmon needs ε₁ near −3.5 and a small ε₂."]}, "run_times": {"this_property": ["r²SCAN single point with independent-particle optics (13 atoms, 320 k-points, 80-point k-mesh for the optics, 169 bands, k·p interpolation between the k-points): 67 s on 4 vCPUs (AMD EPYC)."]}}